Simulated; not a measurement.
{"formula": "NbV2S6", "space_group": "C2/m", "property": "magnetic ground state among collinear orders", "method": {"name": "r²SCAN+rVV10", "program": "dft", "known_error": "On metals of V to Ni other than oxides and halides in our tests, it told rightly whether a magnet has a net moment or is an antiferromagnet in 82 of 96, made strong magnets' net moments 14% too large on average, and gave moments to 13 of 22 that have no magnetic order. Its competing phases and elements may have used any of our builds. Put on one zero, their energies agreed within 0.13 meV per atom in nine of ten, but about one magnetic run in fifty ended in another state."}, "notes": ["The moments are spins alone, and a site's is that within a sphere whose radius is about 0.4 of its atom's shortest bond.", "A label such as S1 counts that element's sites, in the structure's order.", "The polarisation is averaged over about 0.1 eV.", "Moments that are too large can reverse the polarisation's sign, as they do in iron.", "In our tests, without rVV10, r²SCAN made most magnetic metals' net moments too large, a few by over half. A weak moment can be several times too large, and even a large one may not be real.", "Without a U, r²SCAN+rVV10 can turn an insulating sulfide or selenide with moments into a metal, as r²SCAN did GaV₄S₈ in our tests, though most such metals had no gap in HSE06 either."], "caution": "Some of these results are doubtful; see the notes after them.", "values": {"magnetic_order": "ferromagnetic", "kind_of_order_is_decided_in_this_method": false, "net_moment_μB_per_formula_unit": 2.59, "magnetisation_T": 0.18, "site_moments_μB": {"Nb": 0.09, "V": 1.17, "S1": -0.05, "S2": -0.08, "S3": -0.03}, "spin_polarisation_at_fermi_level_percent": 60, "list_of_orders": [{"order": "parallel spins", "energy_meV_per_magnetic_atom": 0}, {"order": "spins opposed in none of the V–V pairs at 3.14 Å, none at 5.96 Å and all at 6.23 Å", "energy_meV_per_magnetic_atom": 3.6}, {"order": "spins opposed in none of the V–V pairs at 3.14 Å, all at 5.96 Å and all at 6.23 Å", "energy_meV_per_magnetic_atom": 9.0}, {"order": "spins opposed in none of the V–V pairs at 3.14 Å, all at 5.96 Å and none at 6.23 Å", "energy_meV_per_magnetic_atom": 9.1}, {"order": "spins opposed in all of the V–V pairs at 3.14 Å, all at 5.96 Å and none at 6.23 Å", "energy_meV_per_magnetic_atom": 77}]}, "structure": {"cell": {"a": 15.25, "b": 3.324, "c": 7.113, "beta": 108.57}, "sites": [["Nb", "2a", 0, 0, 0], ["V", "4i", 0.3257, 0, 0.6584], ["S", "4i", 0.1689, 0, 0.0959], ["S", "4i", 0.1672, 0, 0.5756], ["S", "4i", 0.4958, 0, 0.7448]], "relaxed_in": "r²SCAN+rVV10", "starting_structure": "a calculated one from the Alexandria database"}, "ground_state": {"method": "r²SCAN+rVV10", "program": "dft", "energy_above_hull_meV_per_atom": 56}, "notes_on_the_results": {"notes": ["By their coarse meshes of k-points, the list's energies can be several meV off.", "The search of magnetic orders also led to another form, with space group P-1 and 19.35 Å³ per atom, which is 10 meV per atom lower, and which the energy above the hull doesn't count. That form is ferromagnetic, with moments of up to 1.30 μB within atomic spheres.", "The magnetic order is undecided, since the lowest states are too close to rank with confidence. One of them has opposed spins and no net moment, and the values are for another.", "This is the lowest state, but for one that is told of below, found from 19 collinear starts. The list's distances and energies, per V, are from rougher runs with fewer k-points, on the structure relaxed from parallel spins. With the two compared states relaxed and with the full k-points, the best other state (spins opposed in 1/4 of the pairs at 3.14 Å, half at 5.96 Å and 1/4 at 6.23 Å) lies 0.4 meV per V higher. The list leaves out further states, from +32 up.", "The best other state, which lay at +32 meV per V in the rougher runs, has relaxed into a structure that differs from the ground state's by a strain of up to 0.7% and shifts of up to 0.19 Å. A start with parallel spins that is relaxed from there ends in another form, 10 meV per atom below the one whose results are given here. So the difference between the orders holds a change of structure, and isn't only a coupling of the spins."]}}